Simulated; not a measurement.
{"formula": "InB4O7", "space_group": "Pmn2_1", "property": "refractive index and optical absorption", "method": {"name": "r²SCAN by independent particles, moved to HSE06's gap, without excitons, local fields, phonons or spin–orbit coupling", "program": "dft", "known_error": "We have no test on magnets, and in our tests on 54 other crystals with direct gaps over 1.2 eV, it missed the refractive index measured below the gap by 3% on average."}, "notes": ["In a magnet one shift for all transitions is crude, and those within an ion's own shell, which colour many such crystals, are missing.", "Spin–orbit coupling, which is left out, may change the gap and this spectrum.", "The onsets share the error of HSE06's gap. We have no test on such magnets, and in our tests on 44 magnetic insulators of 3d metals HSE06 missed the measured gap by 0.7 eV on average.", "The remaining notes are on the crystal's structure and ground state.", "r²SCAN can choose the wrong magnetic order, or give one to a crystal that really has none."], "caution": "The crystal's structure or ground state is in some doubt; see the notes after the results.", "structure": {"cell": {"a": 10.82, "b": 4.431, "c": 4.216}, "sites": [["In", "2a", 0, 0.1582, 0], ["B", "4b", 0.122, 0.6712, 0.4372], ["B", "4b", 0.2487, 0.825, 0.9085], ["O", "2a", 0, 0.767, 0.3272], ["O", "4b", 0.1364, 0.7303, 0.7692], ["O", "4b", 0.1426, 0.357, 0.3552], ["O", "4b", 0.2199, 0.8688, 0.2636]], "relaxed_in": "r²SCAN", "starting_structure": "a calculated one from the Alexandria database"}, "values": {"refractive_index_at_long_wavelengths": 2.0, "electronic_permittivity": 3.98, "refractive_index_at_589_nm": 0.92, "refractive_index_at_589_nm_by_polarisation": {"along a": 1.4, "along b": 0.56, "along c": 0.81}, "birefringence_at_long_wavelengths": 0.095, "birefringence_at_589_nm": 0.841, "abbe_number": null, "onset_of_direct_absorption_at_1_per_μm_eV": 1.75, "onset_above_band_gap_eV": 0.01, "onset_of_direct_absorption_at_10_per_μm_eV": 1.82, "direct_absorption_at_589_nm_per_μm": 11, "efficiency_of_an_ideal_solar_cell_0.5_μm_thick_by_direct_absorption_percent": 14.7}, "ground_state": {"method": "r²SCAN", "program": "dft", "energy_above_hull_meV_per_atom": 76, "magnetic_order": "antiferromagnetic"}, "notes_on_the_results": {"notes": ["Every transition is moved up by 0.66 eV, which makes the least direct gap 1.75 eV, as in HSE06. That is also its band gap, to within 0.02 eV.", "The transition across r²SCAN's least direct gap is weak: its Kane energy 2|p|²/m is 0.05 eV, as a mean over polarisations (0.00 along a, 0.00 along b and 0.14 along c). No transition at that point up to 3.0 eV higher has a mean Kane energy of 1 eV. But absorption is strong just above that gap, so the transition across the least direct gap doesn't describe the edge.", "Up to 9 eV, the mean ε₂, smoothed by 0.1 eV, has 5 peaks, of which the lowest in energy and the most prominent are 5.3 at 1.9 eV, 1.1 at 4.6 eV, 3.5 at 6.7 eV and 2.3 at 7.3 eV.", "Light of 589 nm lies above the direct gap, so the index there is the real part of a complex one, which we haven't tested and which can change fast with the wavelength. The mean index doesn't rise from 656 nm to 486, where it is 3.09 and 1.69, so it has no Abbe number.", "The mean indices, the absorption, its onsets and the efficiency are from n and k averaged over the three principal polarisations, whose permittivities are the eigenvalues of the complex tensor. The electronic permittivity is the mean of those eigenvalues in the static limit, and so needn't be the mean index squared. At 589 nm the three polarisations have indices of 0.56, 0.81 and 1.40, and coefficients 4πk/λ of 14, 13 and 6.1 per μm. Where the polarisations differ much, a real film or powder can be far from their mean, depending on its grains' size and orientation. Strong transitions at lower photon energies push at least one polarisation's ε₁ near or below zero there. Local fields and those transitions' lifetimes would move and weaken that resonance, so the values at this wavelength are only rough.", "Sunlight (AM1.5G) offers 21.4 mA/cm² above the band gap of 1.74 eV, of which a film 500 nm thick on a mirror, with no reflection at its front, absorbs 11.2. With only the radiative loss of a perfect absorber with that gap, a film's efficiency would be 14.7%.", "The remaining notes are on the crystal's structure and ground state.", "Where a spin is spread over several atoms, as here, the gap in r²SCAN was typically about half of HSE06's in our tests."]}, "run_times": {"this_property": ["HSE06 single point with band energies (48 atoms, 20 k-points, bands at 8 k-points, spin-polarised): 1.8 min on 16 vCPUs (AMD EPYC).", "r²SCAN single point with independent-particle optics (48 atoms, 108 k-points, 240 bands, k·p interpolation between the k-points, spin-polarised): 2.2 min on 16 vCPUs (AMD EPYC).", "r²SCAN single point with independent-particle optics (48 atoms, 108 k-points, 1 k-point for the optics, 57 empty bands, spin-polarised): 65 s on 16 vCPUs (AMD EPYC).", "Together these used 81 vCPU-minutes."]}}